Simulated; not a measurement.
{"formula": "OsOF4", "space_group": "P2_1/c", "property": "Bader charges", "method": {"name": "r²SCAN+rVV10, with Bader's analysis of the density", "program": "our DFT code", "known_error": "In our tests on over 100 crystals, our DFT code's and VASP's mean charges of an element differed by 0.01 e in the median, and by about 0.3 e at most, in perchlorates, where our DFT code's match a calculation with all the electrons."}, "notes": ["Sites are numbered by element in the order of the structure's list, and are given only where an element's atoms differ by 0.05 e or more.", "A Bader charge is not an oxidation state: in a salt it's usually smaller, and in an alloy it also counts how the atoms share the space.", "Our own script averages the atoms' charges, and gives any maximum of the density on a bond between two like atoms of a non-metal or metalloid to those atoms.", "The values leave out spin–orbit coupling."], "caution": "The crystal's structure or ground state is in some doubt; see the notes after the results.", "structure": {"cell": {"a": 5.203, "b": 12.421, "c": 5.554, "beta": 117.73}, "sites": [["Os", "4e", 0.0974, 0.145, 0.3198], ["O", "4e", 0.2522, 0.6187, 0.3294], ["F", "4e", 0.025, 0.2104, 0.9498], ["F", "4e", 0.2234, 0.0875, 0.6644], ["F", "4e", 0.2409, 0.0215, 0.234], ["F", "4e", 0.4567, 0.2088, 0.4194]], "relaxed_in": "r²SCAN+rVV10", "starting_structure": "a calculated one from the Materials Project"}, "values": {"mean_charges_e": {"Os": 2.79, "O": -0.51, "F": -0.57}, "charges_of_unlike_sites_e": {"F1": -0.63, "F2": -0.53, "F3": -0.54, "F4": -0.57}, "mean_basin_volumes_Å3": {"Os": 10.3, "O": 14.1, "F": 13.7}}, "ground_state": {"method": "r²SCAN+rVV10", "program": "our DFT code", "energy_above_hull_meV_per_atom": 59, "magnetic_order": "none"}, "notes_on_the_results": {"notes": ["The remaining notes are on the crystal's structure and ground state.", "The crystal lies 59 meV per atom above another structure of this formula, one built by analogy with a form of WOF₄, in space group C2/m.", "At its size, the gap in r²SCAN+rVV10 is typically 20 to 40% too narrow, by our tests, and can be under half the real one."]}, "run_times": {"this_property": ["Our DFT code, r²SCAN+rVV10 single point with Bader charges (24 atoms, 147 k-points): 16 s on 16 vCPUs (AMD EPYC)."]}}